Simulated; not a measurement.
{"formula": "Zr5Sn3Se", "space_group": "P6_3/mcm", "property": "surface energy and work function", "of": {"face": "(0 0 0 1)", "termination": "half a plane of Zr2Se, with Zr3Sn3 at 1.51 Å beneath it as cut"}, "method": {"name": "r²SCAN on a slab", "program": "dft", "known_error": "In our r²SCAN tests, work functions were 0.2 eV too low on average and up to 0.7 (37 faces of 16 crystals), and five elements' mean surface energies within 21% of measurement; compounds' are untested."}, "notes": ["The surface stress is rough: in our test on one face of a metal, it went from 0.8 to 1.9 N/m with the mesh and the thickness.", "The cut leaves half of one plane on each side, and a face that ends in a whole plane can have very different values.", "The cut breaks 21.8 Zr–Zr (3.03 to 3.78 Å), 18.6 Zr–Sn (3.05 to 3.24 Å) and 4.7 Zr–Se (2.72 Å) bonds per nm², besides 4.7 Sn–Sn (3.52 Å) and 1.6 Se–Se (3.03 Å) contacts, for the two new faces together.", "The slab is bare and stoichiometric. A learned potential (PET-OMat) chose its cut and starting positions, from which r²SCAN relaxed it. A reconstruction may have been missed, and no other thickness was tried.", "The values leave out spin–orbit coupling."], "values": {"surface_energy_J_per_m2": 1.43, "work_function_eV": 3.49, "tensile_surface_stress_averaged_over_directions_N_per_m": 0.9, "outer_atoms_move_out_from_slab_middle_A": {"Zr": -0.29, "Se": 0.18}}, "structure": {"cell": {"a": 8.62, "c": 6.056}, "sites": [["Zr", "4d", "1/3", "2/3", 0], ["Zr", "6g", 0.2626, 0, 0.25], ["Sn", "6g", 0.6038, 0, 0.25], ["Se", "2b", 0, 0, 0]], "relaxed_in": "r²SCAN", "starting_structure": "a calculated one from the Materials Project", "slab": {"atoms": 72, "thickness_A": 12.1, "surface_cell": {"a": 8.62, "b": 14.93, "gamma": 90.0}}}, "ground_state": {"method": "r²SCAN", "program": "dft", "energy_above_hull_meV_per_atom": 0, "magnetic_order": "none"}, "notes_on_the_results": {"notes": ["Another cut of this face gives 1.46 J/m², as the mean of its two sides.", "Another cut of this face gives 1.44 J/m², as the mean of its two sides."]}, "run_times": {"this_property": ["The learned potential PET-OMat, first guess at the structure, which DFT may not use (18 atoms): 9 s on 4 vCPUs (Intel Xeon).", "The learned potential PET-OMat, screening and relaxations of candidate slabs, 4 runs: from 59 s (at most 152 atoms, 1 face) to 3.4 min (at most 112 atoms, 11 faces) on 16 vCPUs (AMD EPYC), summing to 7.2 min.", "r²SCAN relaxation in a fixed cell (90 atoms, 12 k-points, cell with vacuum, 5 steps): 7 s on one H100 GPU.", "r²SCAN relaxation in a fixed cell (72 atoms, 15 k-points, cell with vacuum, 6 steps): 5.1 min on 16 vCPUs (Intel Xeon).", "r²SCAN single point, 4 runs: from 82 s (36 atoms, 308 k-points) to 2.5 min (90 atoms, 24 k-points, cell with vacuum) on 16 vCPUs (AMD EPYC), summing to 7.8 min.", "r²SCAN relaxation in a fixed cell, 3 runs (36 atoms, cell with vacuum): from 26 s (25 k-points, 4 steps) to 68 s (30 k-points, 7 steps) on 16 vCPUs (AMD EPYC), summing to 2.2 min.", "r²SCAN single point, 5 runs: from 20 s (18 atoms, 539 k-points) to 52 s (36 atoms, 63 k-points, cell with vacuum) on 16 vCPUs (AMD EPYC), summing to 3.2 min.", "Together these used 6.8 vCPU-hours and 7 s of an H100.", "These runs were for 5 cuts of its faces together."]}}